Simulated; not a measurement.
{"subject": "β-Ga₂O₃ with Al on 4.17% of the Ga sites (1.6×10²¹ cm⁻³)", "series": ["Dopants on 4.17% of the Ga sites of β-Ga₂O₃ (1.6×10²¹ cm⁻³)", "Al on Ga in β-Ga₂O₃"], "host": {"name": "β-Ga₂O₃", "space_group": "C2/m", "conventional_vectors_ang": {"a": [12.256, 0.0, 0.005], "b": [0.0, 3.04, 0.0], "c": [-1.389, 0.0, 5.641]}, "about": "Its lattice was relaxed beforehand in our DFT code, with r²SCAN.", "conduction_edge_at": "Γ", "valence_edge_at": "a point 0.70 Å⁻¹ from Γ"}, "cell": {"about": "One neutral dopant in a periodic cell with the undoped lattice, so the dopants form an ordered array, all of them substitutional, with no pairs, clusters or compensating defects. It doesn't show whether so much can be dissolved, or how much of it would be active in a real sample. In particular, one neutral dopant can't form a negative DX centre by taking another's electron.", "formula": "Ga23O36Al", "nearest_dopants_apart_ang": 8.7, "vectors_ang": [[4.74, 4.56, 5.643], [-4.74, 4.56, -5.643], [-7.517, 4.56, 5.638]]}, "structure": {"method": "r²SCAN in VASP 6.6.1 (our patched build), on a k-mesh of 3×3×3, through Γ, with our own optimiser. PBEsol first relaxed 12 starts with no symmetry in a cell of 60 atoms: the dopant on each of the 2 distinct sites, and on the best one or two, with its neighbours moved out or in, with a bond broken in either of two ways, and shaken. r²SCAN then relaxed the lowest few there, each with the symmetry that it nearly had, and the best once more with no symmetry and a bond stretched. A form with less symmetry is taken only if it's lower by about 0.03 eV. In r²SCAN, a dopant whose valence differs from the replaced atom's began with a moment, and unless one is given lost it, or was lower without it. A hybrid's own relaxation, which wasn't run, might trap a carrier that this leaves free.", "site": "Ga 4i, beside 6 O", "point_group": "m", "keeps_the_site's_symmetry": true, "dopant's_move_ang": 0.03, "bonds_ang": ["O 1.882", "O 1.886", "O 1.886", "O 1.951", "O 2.002", "O 2.002"], "the_replaced_atom's_bonds_ang": ["O 1.938", "O 1.945", "O 1.945", "O 2.012", "O 2.073", "O 2.073"], "atoms_near_the_dopant_ang": ["Al 0.000 0.000 0.000", "O 1.851 0.000 0.340", "O -0.330 1.455 1.154", "O -0.330 -1.455 1.154", "O -1.843 0.000 -0.640", "O 0.172 1.465 -1.353", "O 0.172 -1.465 -1.353", "Ga -0.005 -3.024 0.035", "Ga -0.005 3.024 0.035", "Ga -1.720 1.518 -2.063", "Ga -1.720 -1.518 -2.063", "Ga -3.203 0.000 0.641", "Ga 0.108 1.510 2.939", "Ga 0.108 -1.510 2.939", "Ga 2.881 -1.506 0.639", "Ga 2.881 1.506 0.639", "Ga 1.494 1.513 -2.676", "Ga 1.494 -1.513 -2.676", "O 1.115 0.000 3.262", "O 2.509 0.000 -2.405", "O -1.372 0.000 -3.224", "O 1.899 -3.039 0.357", "O 1.900 3.039 0.357", "O -1.882 3.030 -0.663", "O -1.882 -3.030 -0.663", "O -2.755 0.000 2.422"], "other_forms": [{"energy_over_it_eV": 0.06, "site": "Ga 4i, beside 4 O", "point_group": "m", "keeps_the_site's_symmetry": true, "dopant's_move_ang": 0.01, "bonds_ang": ["O 1.768", "O 1.768", "O 1.770", "O 1.802"]}], "notes": ["Another site or form lies close, and the other methods might prefer it."]}, "lattice_strain": {"method": "r²SCAN in VASP 6.6.1 (our patched build): the doped cell's stress, less the undoped cell's and corrected for the plane waves' cutoff and the forces left on its atoms, over the host's stiffness. This is the strain that would free the cell, to first order, averaged over the dopant's orientations. It includes the free carriers' own effect. The bands below are at the undoped lattice, and the gap's further change is the undoped host's under this strain, in r²SCAN.", "known_error": "Against measured lattices, for 17 dopants in Si, Ge, diamond, GaAs, GaSb and two oxides, the median error in the strain over the dopants' density was 0.25 Å³, or 9%, with every sign right, which passed our check. In those oxides, Nb's in SrTiO₃ was 1% too large, and Sn's in In₂O₃ 37% too small. It has no layered host.", "mean_linear_strain_percent": -0.191, "by_axis_percent": {"along a": -0.205, "along b": -0.225, "normal to a and b": -0.142}, "linear_strain_over_the_dopants'_density_ang3": -1.2, "gap's_further_change_eV": 0.045}, "bands": {"method": "Each method is a self-consistent run in VASP 6.6.1 (our patched build) on the structure above, with a Gaussian smearing of 0.08 eV and no spin–orbit coupling. Our own script unfolds its orbitals by projecting them on the host's Bloch states. A doped cell's band edge is where most of the weight of the host's edge state has gone, so the dopant's own states may lie in the gap beyond it. Where the dopant splits degenerate states, an edge or valley is the mean of those that fold onto one k-point of the cell. Changes are from the same cell with no dopant, and an edge's own shift is against the mean potential at the cores of the host's atoms beyond the dopant's neighbours. A share on an atom is that of the weight within all the atoms' spheres. Carriers count as free where over half of their orbital (or 35%, if that gives a whole number of them) lies on the host's few states nearest the edge, or nearly all on its nearest dozen, and the edge itself holds some. Two filled orbitals that share one such state evenly count as one. The plane waves reach 430 eV, with the PAW files Al_GW, Ga_d_GW and O_GW. The array folds host states near the conduction edge onto each other, and the dopant's self-consistent potential mixes them. The scattering potential is the root-mean-square matrix element between those that first become nearly level, about 1.21 eV from the edge and 0.67 Å⁻¹ apart, times the cell's volume. Where a second band is nearly level at the same wavevector, the mean includes the element with it too, which may be zero by symmetry. In the Born approximation the rate of scattering between them goes as its square. It isn't a mobility, and says nothing of scattering between other states. It's left out where the dopant mixes them strongly with further levels.", "known_error": "For 11 isovalent dopants in tetrahedral hosts and In₂O₃, HSE06's change of gap, with the lattice free, always had the measured sign, and a median error of 0.02 eV, or 18% (15 to 34% in the meta-GGAs). It missed our check on the differences between one host's dopants. In our tests on F in ZnO and Al in Si, a cutoff of 620 eV with finer grids moved the meta-GGAs' change of gap, Fermi level and mass by at most 1%. For Al in 54 atoms of Si, a finer k-mesh moved HSE06's by 3%, 1% and under 1%. The array's shape matters. For 147 dopants in two shapes of cell, scaled to one concentration, r²SCAN's change of gap differed by a median of 0.012 eV (28% of it), and for one in ten by over 0.04 eV, or more than its own size. ", "HSE06, a screened hybrid": {"k_mesh": "2×2×2, shifted off Γ", "spin": "It was run without spin.", "outcome": "It gives no free carriers.", "undoped_gap_eV": 4.149, "gap_change_eV": 0.023, "conduction_edge": {"shift_eV": 0.044, "weight_kept_percent": 100, "on_the_dopant_percent": 1.0}, "valence_edge": {"shift_eV": 0.021, "weight_kept_percent": 99, "on_the_dopant_percent": 0.0}, "gap_between_the_cell's_filled_and_empty_bands_at_the_k_points_run_eV": 4.169, "conduction_band_at_the_level_that_one_electron_for_each_dopant_would_reach": {"slope_over_the_undoped_band's": 0.99, "with_only_the_seven_nearest_put_down_to_the_array": 0.99, "with_the_array's_own_slowing": 0.98, "weight_kept_percent": 99, "on_the_dopant_percent": 0.7, "mostly_in_its_shell": "s", "on_the_replaced_atom_when_undoped_percent": 2.1}, "scattering_potential_for_electrons_eV_ang3": 22.0}, "r²SCAN, a meta-GGA": {"k_mesh": "4×4×4, shifted off Γ", "spin": "It was run without spin.", "outcome": "It gives no free carriers.", "undoped_gap_eV": 2.964, "gap_change_eV": 0.026, "conduction_edge": {"shift_eV": 0.045, "weight_kept_percent": 100, "on_the_dopant_percent": 1.0}, "valence_edge": {"shift_eV": 0.019, "weight_kept_percent": 99, "on_the_dopant_percent": 0.0}, "gap_between_the_cell's_filled_and_empty_bands_at_the_k_points_run_eV": 2.987, "conduction_band_at_the_level_that_one_electron_for_each_dopant_would_reach": {"slope_over_the_undoped_band's": 0.99, "with_only_the_seven_nearest_put_down_to_the_array": 0.99, "with_the_array's_own_slowing": 0.98, "weight_kept_percent": 99, "on_the_dopant_percent": 0.6, "mostly_in_its_shell": "s", "on_the_replaced_atom_when_undoped_percent": 2.0}, "scattering_potential_for_electrons_eV_ang3": 21.0}, "TASK, a meta-GGA made for band gaps": {"k_mesh": "4×4×4, shifted off Γ", "spin": "It was run without spin.", "outcome": "It gives no free carriers.", "undoped_gap_eV": 4.058, "gap_change_eV": 0.031, "conduction_edge": {"shift_eV": 0.051, "weight_kept_percent": 100, "on_the_dopant_percent": 0.7}, "valence_edge": {"shift_eV": 0.02, "weight_kept_percent": 99, "on_the_dopant_percent": 0.0}, "gap_between_the_cell's_filled_and_empty_bands_at_the_k_points_run_eV": 4.085, "conduction_band_at_the_level_that_one_electron_for_each_dopant_would_reach": {"slope_over_the_undoped_band's": 0.99, "with_only_the_seven_nearest_put_down_to_the_array": 0.98, "with_the_array's_own_slowing": 0.98, "weight_kept_percent": 99, "on_the_dopant_percent": 0.5, "on_the_replaced_atom_when_undoped_percent": 2.1}, "scattering_potential_for_electrons_eV_ang3": 25.0}, "LAK, a meta-GGA made for gaps and bonding": {"k_mesh": "4×4×4, shifted off Γ", "spin": "It was run without spin.", "outcome": "It gives no free carriers.", "undoped_gap_eV": 3.243, "gap_change_eV": 0.022, "conduction_edge": {"shift_eV": 0.042, "weight_kept_percent": 100, "on_the_dopant_percent": 1.0}, "valence_edge": {"shift_eV": 0.02, "weight_kept_percent": 99, "on_the_dopant_percent": 0.0}, "gap_between_the_cell's_filled_and_empty_bands_at_the_k_points_run_eV": 3.261, "conduction_band_at_the_level_that_one_electron_for_each_dopant_would_reach": {"slope_over_the_undoped_band's": 0.99, "with_only_the_seven_nearest_put_down_to_the_array": 0.99, "with_the_array's_own_slowing": 0.98, "weight_kept_percent": 99, "on_the_dopant_percent": 0.6, "mostly_in_its_shell": "s", "on_the_replaced_atom_when_undoped_percent": 2.1}, "scattering_potential_for_electrons_eV_ang3": 21.0}, "agreement": "The methods agree on the number of free carriers. At the undoped lattice the gap widens in HSE06, r²SCAN, TASK and LAK."}, "run_times": ["PBEsol relaxation of a doped cell in VASP, 12 runs (60 atoms): 148 to 649 s each on 8 vCPUs (AMD EPYC, Intel Xeon).", "r²SCAN relaxation of a doped cell in VASP, 3 runs (60 atoms): 1,449 to 2,440 s each on 32 vCPUs (AMD EPYC).", "r²SCAN stress of the doped cell in VASP (60 atoms): 1,316 s on 32 vCPUs (AMD EPYC).", "r²SCAN stress of the undoped cell in VASP (60 atoms): 1,383 s on 32 vCPUs (AMD EPYC).", "r²SCAN bands of the doped cell in VASP (60 atoms): 1,035 s on 32 vCPUs (AMD EPYC).", "r²SCAN bands of the undoped cell in VASP (60 atoms): 1,016 s on 32 vCPUs (AMD EPYC).", "TASK bands of the doped cell in VASP (60 atoms): 898 s on 32 vCPUs (AMD EPYC).", "TASK bands of the undoped cell in VASP (60 atoms): 1,125 s on 32 vCPUs (AMD EPYC).", "LAK bands of the doped cell in VASP (60 atoms): 830 s on 32 vCPUs (Intel Xeon).", "LAK bands of the undoped cell in VASP (60 atoms): 1,066 s on 32 vCPUs (AMD EPYC).", "HSE06 bands of the doped cell in VASP (60 atoms): 4,652 s on 32 vCPUs (AMD EPYC).", "HSE06 bands of the undoped cell in VASP (60 atoms): 4,177 s on 32 vCPUs (AMD EPYC)."]}